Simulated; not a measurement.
{"formula": "MgRhSi3", "space_group": "Imm2", "property": "optical response and colour of a metal", "method": {"name": "r²SCAN", "program": "dft", "known_error": "In our tests on 21 metals, its reflectance near 633 nm missed the measured one by 4 percentage points in the median, but by 19 to 28 in copper, TiN and AuAl₂, and in an earlier test by 38 in VN."}, "notes": ["The spectrum is that of independent particles, without local fields or spin–orbit coupling. The free electrons' damping isn't calculated, but taken as 0.1 eV. The transitions between bands are smeared by 0.1 eV, and their lifetimes, which would smooth peaks and dips, are left out.", "A reflectance is a flat surface's at normal incidence, and the colour is that of its mirror reflection in daylight. They and ε are means over polarisations. The film is free-standing and has that mean ε, and the sunlight is AM1.5G. The sphere is far smaller than the wavelength, and a value for a range is a mean over photon energy.", "The lowest plasmon is taken as the first energy at which ε₁ rises through zero with an ε₂ under 2, or under 5 if that zero is sharp. The strongest peak of energy loss can lie far higher. Over 8 eV ε₁ often grazes zero, so the plasmon can be many eV wide, and another zero could have counted. Its energy hasn't been tested against measurement."], "values": {"unscreened_plasma_energy_of_free_electrons_eV": 4.26, "least_unscreened_plasma_energy_over_polarisations_eV": 3.9, "polarisation_of_plasmon_and_onset": "along a", "lowest_plasmon_eV": 18.4, "interband_onset_eV": null, "reflectance_percent": {"450 nm": 58, "550 nm": 56, "633 nm": 60, "650 nm": 60}, "permittivity_at_633_nm": {"ε1": 2.2, "ε2": 27}, "interband_ε2": {"0.5 eV": 58, "0.75 eV": 44, "1 eV": 34, "1.25 eV": 30, "1.5 eV": 22, "2 eV": 26, "3 eV": 15, "5 eV": 12}, "colour_CIELAB": {"L*": 80, "a*": 3, "b*": 0, "C*": 3}, "sunlight_absorbed_by_an_opaque_piece_percent": 41, "daylight_through_a_10_nm_film_percent": 19, "width_of_hyperbolic_range_eV": 0.0, "absorption_of_a_small_sphere_in_water_um2_per_um3": {"400 to 700 nm": 12, "700 to 1350 nm": 3.7}, "mean_interband_ε2_from_800_to_2500_nm": 38}, "structure": {"cell": {"a": 3.596, "b": 4.042, "c": 10.801}, "sites": [["Mg", "2a", 0, 0, 0], ["Rh", "2a", 0, 0, 0.4061], ["Si", "2a", 0, 0, 0.627], ["Si", "2b", 0, 0.5, 0.2824], ["Si", "2b", 0, 0.5, 0.7638]], "relaxed_in": "r²SCAN", "starting_structure": "a calculated one from the Alexandria database"}, "ground_state": {"method": "r²SCAN", "program": "dft", "energy_above_hull_meV_per_atom": 120, "magnetic_order": "none"}, "notes_on_the_results": {"notes": ["The free electrons' plasma energy is 4.26 eV (4.9 along a, 3.9 along b and 3.9 along c). The plasmon is given for light polarised along a, where the crystal conducts best. That polarisation's ε₁ first rises through zero at 1.02 eV, but with an ε₂ of 11 that is too damped to count as a plasmon. The lowest zero that is sharp, or has little loss, is the plasmon at 18.40 eV.", "Up to 8 eV, the mean ε₂ of the transitions between bands has a local peak of 67 at 0.6 eV. For light polarised along a, the ε₂ of the transitions between bands is already over 1 at 0.3 eV, the lowest energy that is looked at, so no onset is given. A clear window, in which it stays under 1 just above the plasmon, is looked for only where the plasmon lies under 5 eV.", "At 633 nm, by axis, ε is 13 + 38i along a, −14 + 20i along b and 7.6 + 22i along c. Depending on the polarisation, it reflects 60% along a, 69% along b and 51% along c, a contrast of 18 points.", "The absorption of a small sphere of it in water has no strong, clear peak between 0.5 and 5 eV, but rises to 44 μm² per μm³ by 5 eV. The sphere's plasmon needs ε₁ near −3.5 and a small ε₂.", "From 1.04 eV to 4.06 eV, ε₁ is negative for one polarisation and positive for another, and that is the widest of several such stretches. But to count as hyperbolic it has to be larger in size than ε₂ in both, and no such range is 0.05 eV wide. Within that stretch it comes nearest at 1.48 eV, where ε is 20 + 14i along a, −29 + 34i along b and 20 + 21i along c."]}, "run_times": {"this_property": ["r²SCAN single point with independent-particle optics (5 atoms, 768 k-points, 384-point k-mesh for the optics, 51 bands, k·p interpolation between the k-points): 89 s on 4 vCPUs (Intel Xeon)."]}}